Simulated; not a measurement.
{"material": "amorphous SiO₂/largely crystalline HfO₂ with an oxide layer of 75% U and 25% Te", "family": "dipole layers between amorphous silica and largely crystalline hafnia", "design": {"dopant": "Te", "codopant": "U", "share": 75}, "added_cations_1e14_per_cm2": {"Te": 1.81, "U": 5.44}, "method": "Learned potentials made this structure. NEP89 quenched the two films, and PET-MAD relaxed them, and then, with every mass set to 25 u, melted the middle of the stack at 5000 K, held it at 3200 K for 4.5 ps, cooled it to 1400 K in 9 ps and then to 100 K, and relaxed it. r²SCAN at 500 eV (PAW, Γ point, dipole correction) then relaxed it for up to 12 steps, towards 0.12 eV/Å. Atoms tagged 0 stayed where the potentials put them, and those tagged 2 moved as one body. The undoped stacks' and crystalline oxides' values were calculated beforehand in the DFT code, with the same PAW files. A threshold shift is the vacuum step of a blank, which is the same stack with a layer of HfO₂, less this stack's.", "check_against_measurements": "This method missed its check: for six elements, differences between mean shifts were 0.32 V off, where 0.25 was allowed and predicting no change gives 0.44. That supports a large change's direction, and not its size. The other quantities are unchecked. No measured shift was compared for Te. No measured shift was compared for U.", "limits": "There is no silicon channel, gate metal or fixed charge, and the layer was put at the interface by hand. The potentials have no explicit long-range electrostatics. PET-MAD's energies favour large dipoles more than r²SCAN's do, so it probably exaggerates differences between layers. The slab's free faces can set its gap. The melt's height is fixed by an assumed volume for each oxide, which the added thickness mostly repeats.", "note": "This is one small glass. Its step scatters from glass to glass by 0.6 to 1.2 V, depending on the layer, so only the mean of many is a prediction. A state's shares are as the DFT code divides it among the atoms, and another division would give other shares.", "zero_of_the_shifts": "The blank only adds HfO₂ to HfO₂, which should shift nothing, yet its vacuum step lies 0.26 ± 0.05 V from that of the stack with no layer, for an unknown cause. So the zero of these shifts is unsure by about that much, and those from the blank were mostly more negative than the measured ones.", "threshold_shift_of_all_cells_V": {"mean": -0.305, "standard_error": 0.071, "cells": 121, "mean_from_the_stack_with_no_layer": -0.029}, "r2SCAN": {"vacuum_step_hafnia_less_silica_eV": -1.424, "slab_gap_eV": 1.305, "highest_filled_state_shares": {"Si": 0.0, "O": 0.94, "Hf": 0.06, "U": 0.0, "Te": 0.0}, "lowest_empty_state_shares": {"Si": 0.0, "O": 0.1, "Hf": 0.0, "U": 0.89, "Te": 0.0}, "threshold_shift_V": -0.509, "largest_force_left_eV_per_angstrom": 0.16, "dopants": {"Te": {"effective_coordination_number": 3.0, "oxygen_bond_angstrom": 1.871, "share_of_its_oxygens_on_Si": 0.0, "share_of_its_oxygens_on_Hf": 0.83}, "U": {"effective_coordination_number": 4.19, "oxygen_bond_angstrom": 1.997, "share_of_its_oxygens_on_Si": 0.29, "share_of_its_oxygens_on_Hf": 0.29}}, "Si_O_Si_bridges": 43, "oxygens_on_one_Si": 10, "O_O_bonds": 0}, "structure_from_the_learned_potentials": {"cell_angstrom": [10.5, 10.5, 31.0], "elements": "Si O O O O Si Si O O O Si O Si O O Si Si O Si Si O O O O O O O Si O O Si O O O O O O O Si O Si Si O O Si O Si O O O O Si O O O O Si O O O Si O O Si O O Si O O Si Si Si O Hf Hf O O O O O O O O Hf O Hf O O O O O Hf O Hf O Hf O O O O O Hf Hf O O Hf Hf O O O O O Hf Hf O O O O Hf Hf O O O O Hf Hf O O O O Hf Hf O O Hf Hf O Hf Hf O O O Hf O U O O O O U O Te O U O U O O Te O O U U O O O O O O O O O O O", "tags": "000001011011011100101010101100101100001101100101011011011110000110100100221222121111112221212121122121112212111222111122122112111222222112212211111111111111111111111111111111", "positions_angstrom": [[2.89, 8.423, 6.062], [7.888, 6.806, 6.411], [8.286, 2.009, 7.389], [9.665, 8.575, 5.914], [4.387, 8.602, 5.487], [9.798, 2.521, 11.882], [6.776, 9.222, 8.944], [4.374, 3.426, 10.286], [0.971, 4.983, 13.0], [8.072, 8.752, 8.08], [1.704, 0.82, 11.965], [0.152, 6.016, 10.68], [1.938, 3.24, 7.129], [7.356, 0.141, 9.429], [1.239, 6.975, 16.132], [9.114, 6.159, 10.171], [1.843, 8.073, 8.604], [3.144, 2.26, 6.65], [5.194, 6.282, 19.031], [1.388, 6.0, 6.604], [6.141, 1.761, 10.866], [4.971, 0.527, 5.897], [3.94, 9.075, 12.022], [1.742, 9.541, 5.705], [8.016, 5.276, 11.003], [8.966, 5.626, 8.599], [8.753, 7.722, 10.602], [6.824, 5.603, 12.085], [0.643, 9.047, 8.062], [0.4, 2.81, 6.825], [0.989, 2.408, 9.605], [2.182, 4.626, 6.366], [1.875, 7.268, 12.418], [6.21, 3.746, 15.68], [7.006, 9.18, 5.652], [5.868, 2.868, 6.342], [1.496, 6.551, 8.136], [10.315, 5.756, 6.307], [2.463, 8.56, 11.656], [6.308, 8.281, 10.147], [8.16, 8.385, 6.486], [7.401, 0.72, 10.916], [8.681, 1.626, 11.161], [10.125, 0.452, 6.435], [8.85, 5.644, 6.975], [3.877, 3.895, 13.004], [0.329, 9.528, 6.524], [2.299, 8.186, 10.097], [4.987, 1.571, 8.401], [0.097, 3.261, 10.665], [1.396, 9.756, 11.918], [9.874, 1.693, 7.406], [1.964, 1.457, 10.488], [7.384, 9.862, 11.863], [2.157, 7.042, 5.627], [7.005, 7.193, 12.494], [7.409, 8.277, 11.373], [2.689, 5.214, 11.026], [4.206, 6.27, 17.71], [5.635, 9.435, 7.817], [4.702, 1.822, 6.808], [6.578, 3.609, 8.703], [3.113, 8.473, 7.679], [1.384, 5.873, 11.736], [0.584, 4.232, 16.986], [1.97, 3.516, 8.714], [4.068, 4.497, 11.47], [10.328, 1.296, 8.891], [8.047, 4.34, 6.511], [5.547, 2.597, 9.563], [7.188, 3.207, 7.233], [5.518, 9.542, 6.204], [3.348, 2.395, 23.685], [10.347, 0.924, 25.078], [4.999, 2.759, 18.776], [6.843, 2.394, 23.69], [5.092, 4.882, 25.455], [5.098, 7.323, 25.506], [7.862, 0.138, 16.008], [5.099, 10.131, 25.451], [0.487, 9.644, 19.661], [9.455, 2.392, 15.794], [1.696, 0.958, 20.984], [3.367, 1.933, 21.414], [9.371, 6.248, 20.59], [0.322, 7.694, 20.576], [10.344, 4.922, 23.498], [10.342, 7.646, 23.693], [10.353, 10.173, 23.494], [6.778, 6.421, 21.239], [1.6, 10.128, 25.449], [7.635, 7.891, 20.26], [3.345, 4.923, 23.5], [3.134, 5.1, 21.272], [10.345, 2.397, 23.692], [10.109, 2.589, 17.89], [3.878, 1.096, 19.463], [3.346, 7.643, 23.696], [8.593, 4.882, 25.454], [3.601, 3.436, 20.105], [6.85, 7.641, 23.687], [10.326, 4.604, 21.226], [6.87, 0.883, 21.446], [1.364, 6.117, 21.378], [1.6, 2.07, 25.502], [3.348, 0.924, 25.076], [1.894, 8.884, 15.957], [8.592, 7.326, 25.513], [9.265, 5.219, 15.055], [6.295, 7.406, 18.803], [6.514, 2.474, 20.216], [3.352, 10.168, 23.495], [6.846, 6.176, 25.082], [8.594, 3.512, 23.98], [4.963, 3.96, 21.981], [2.696, 9.385, 17.626], [1.162, 1.479, 17.867], [8.54, 3.85, 21.879], [6.844, 0.926, 25.081], [8.595, 8.762, 23.978], [8.842, 1.096, 21.63], [1.593, 4.878, 25.454], [8.6, 10.135, 25.446], [1.711, 3.556, 21.887], [2.093, 0.194, 18.966], [1.595, 8.759, 23.978], [3.047, 1.042, 12.868], [4.99, 1.088, 22.058], [10.312, 9.108, 16.614], [5.093, 2.075, 25.508], [5.095, 3.514, 23.98], [5.098, 8.76, 23.979], [1.589, 7.32, 25.508], [6.846, 10.172, 23.497], [10.341, 6.174, 25.084], [6.736, 4.494, 21.215], [8.918, 8.22, 18.741], [1.596, 3.512, 23.978], [3.343, 6.174, 25.085], [2.816, 4.997, 15.42], [8.594, 2.074, 25.507], [6.847, 4.919, 23.499], [10.443, 10.496, 21.46], [6.83, 9.777, 20.343], [0.208, 4.172, 14.742], [0.359, 1.482, 12.596], [8.696, 1.19, 18.393], [3.694, 1.277, 15.48], [3.826, 3.44, 17.166], [9.659, 0.143, 14.939], [1.583, 2.874, 14.646], [9.917, 7.356, 17.324], [5.492, 1.957, 13.916], [2.422, 5.308, 17.366], [6.875, 4.548, 13.284], [4.491, 10.345, 13.73], [0.802, 7.113, 18.601], [9.296, 9.183, 13.929], [7.265, 0.106, 17.838], [9.141, 8.75, 21.557], [3.311, 8.923, 14.622], [7.35, 2.865, 14.512], [3.842, 3.096, 14.949], [8.055, 1.344, 13.676], [1.112, 0.044, 14.964], [5.918, 9.592, 14.486], [1.342, 8.836, 21.915], [10.132, 3.542, 19.575], [5.332, 5.509, 11.445], [5.855, 4.743, 19.188], [2.163, 5.056, 19.182], [4.226, 6.448, 20.341], [6.062, 1.515, 17.531], [9.3, 3.455, 13.076]]}, "structure_after_r2SCAN": {"cell_angstrom": [10.5, 10.5, 31.0], "elements": "Si O O O O Si Si O O O Si O Si O O Si Si O Si Si O O O O O O O Si O O Si O O O O O O O Si O Si Si O O Si O Si O O O O Si O O O O Si O O O Si O O Si O O Si O O Si Si Si O Hf Hf O O O O O O O O Hf O Hf O O O O O Hf O Hf O Hf O O O O O Hf Hf O O Hf Hf O O O O O Hf Hf O O O O Hf Hf O O O O Hf Hf O O O O Hf Hf O O Hf Hf O Hf Hf O O O Hf O U O O O O U O Te O U O U O O Te O O U U O O O O O O O O O O O", "tags": "000001011011011100101010101100101100001101100101011011011110000110100100221222121111112221212121122121112212111222111122122112111222222112212211111111111111111111111111111111", "positions_angstrom": [[2.89, 8.423, 6.062], [7.888, 6.806, 6.411], [8.286, 2.009, 7.389], [9.665, 8.575, 5.914], [4.387, 8.602, 5.487], [9.802, 2.461, 11.912], [6.776, 9.222, 8.944], [4.356, 3.446, 10.283], [0.738, 5.179, 13.178], [8.072, 8.752, 8.08], [1.718, 0.811, 11.976], [0.071, 6.0, 10.746], [1.938, 3.24, 7.129], [7.372, 0.126, 9.456], [1.697, 7.029, 16.227], [9.06, 6.179, 10.166], [1.843, 8.073, 8.604], [3.144, 2.26, 6.65], [5.2, 6.258, 19.251], [1.388, 6.0, 6.604], [6.129, 1.774, 10.855], [4.971, 0.527, 5.897], [3.93, 9.062, 12.105], [1.742, 9.541, 5.705], [7.893, 5.326, 10.936], [8.966, 5.626, 8.599], [8.717, 7.745, 10.628], [6.706, 5.656, 12.014], [0.643, 9.047, 8.062], [0.4, 2.81, 6.825], [0.983, 2.408, 9.61], [2.182, 4.626, 6.366], [1.878, 7.262, 12.411], [6.042, 3.909, 15.65], [7.006, 9.18, 5.652], [5.868, 2.868, 6.342], [1.496, 6.551, 8.136], [10.315, 5.756, 6.307], [2.468, 8.552, 11.655], [6.278, 8.288, 10.143], [8.16, 8.385, 6.486], [7.363, 0.714, 10.934], [8.651, 1.568, 11.279], [10.125, 0.452, 6.435], [8.85, 5.644, 6.975], [3.883, 3.826, 13.015], [0.329, 9.528, 6.524], [2.324, 8.183, 10.095], [4.987, 1.571, 8.401], [0.065, 3.225, 10.691], [1.404, 9.75, 11.91], [9.874, 1.693, 7.406], [1.957, 1.464, 10.502], [7.299, 9.868, 11.9], [2.157, 7.042, 5.627], [6.928, 7.212, 12.491], [7.36, 8.295, 11.379], [2.53, 5.067, 11.158], [4.241, 6.348, 17.903], [5.635, 9.435, 7.817], [4.702, 1.822, 6.808], [6.578, 3.609, 8.703], [3.113, 8.473, 7.679], [1.29, 5.871, 11.82], [0.605, 4.34, 17.007], [1.97, 3.516, 8.714], [3.99, 4.449, 11.518], [10.328, 1.296, 8.891], [8.047, 4.34, 6.511], [5.529, 2.617, 9.554], [7.188, 3.207, 7.233], [5.518, 9.542, 6.204], [3.283, 2.432, 23.944], [10.282, 0.962, 25.337], [4.891, 2.79, 18.967], [6.778, 2.432, 23.949], [5.027, 4.919, 25.714], [5.033, 7.36, 25.765], [7.906, -0.078, 16.473], [5.034, 10.169, 25.71], [0.49, 9.642, 19.888], [9.668, 2.19, 15.932], [1.639, 0.991, 21.238], [3.31, 1.983, 21.677], [9.352, 6.301, 20.796], [0.322, 7.729, 20.809], [10.279, 4.96, 23.757], [10.277, 7.683, 23.952], [10.287, 10.211, 23.753], [6.752, 6.282, 21.446], [1.535, 10.166, 25.708], [7.577, 7.808, 20.581], [3.28, 4.96, 23.758], [3.122, 5.118, 21.514], [10.28, 2.434, 23.951], [10.277, 2.762, 18.115], [3.865, 1.123, 19.722], [3.28, 7.681, 23.954], [8.528, 4.919, 25.712], [3.52, 3.473, 20.326], [6.784, 7.679, 23.946], [10.286, 4.657, 21.503], [6.744, 0.759, 21.755], [1.352, 6.127, 21.533], [1.534, 2.108, 25.76], [3.283, 0.962, 25.335], [2.002, 9.03, 16.15], [8.526, 7.364, 25.772], [8.937, 4.793, 15.264], [6.38, 7.308, 19.022], [6.41, 2.367, 20.405], [3.286, 10.206, 23.754], [6.781, 6.213, 25.341], [8.529, 3.549, 24.239], [4.879, 3.942, 22.22], [2.753, 9.491, 17.843], [1.235, 1.546, 18.163], [8.506, 3.846, 22.104], [6.779, 0.964, 25.34], [8.53, 8.799, 24.237], [8.73, 1.031, 21.76], [1.528, 4.916, 25.713], [8.534, 10.172, 25.705], [1.671, 3.605, 22.134], [2.098, 0.211, 19.25], [1.53, 8.797, 24.236], [3.054, 1.046, 12.875], [4.917, 1.154, 22.361], [10.429, 9.102, 16.812], [5.028, 2.112, 25.767], [5.029, 3.551, 24.239], [5.033, 8.797, 24.238], [1.524, 7.358, 25.766], [6.781, 10.209, 23.756], [10.276, 6.212, 25.342], [6.67, 4.363, 21.435], [8.808, 8.413, 18.966], [1.531, 3.55, 24.237], [3.277, 6.211, 25.344], [3.101, 5.005, 15.375], [8.528, 2.112, 25.766], [6.781, 4.957, 23.758], [10.387, 10.507, 21.71], [6.578, 9.501, 20.958], [0.102, 4.1, 14.818], [0.383, 1.468, 12.638], [8.711, 1.586, 18.505], [3.741, 1.372, 15.485], [3.731, 3.521, 17.346], [9.612, 0.223, 15.16], [1.575, 2.973, 14.643], [9.716, 7.543, 17.607], [5.559, 2.051, 13.97], [2.417, 5.535, 17.47], [6.852, 4.569, 13.191], [4.551, 10.414, 13.719], [0.676, 7.107, 18.707], [9.316, 9.238, 14.189], [7.283, 0.442, 18.163], [9.155, 8.738, 21.752], [3.42, 9.125, 14.791], [7.275, 3.037, 14.512], [3.826, 3.225, 15.098], [8.02, 1.35, 13.971], [1.095, 0.097, 15.172], [5.985, 9.735, 14.517], [1.299, 8.851, 22.164], [10.26, 3.683, 19.794], [5.191, 5.556, 11.462], [5.8, 4.694, 19.399], [2.229, 5.11, 19.244], [4.208, 6.451, 20.538], [6.078, 1.746, 17.572], [9.278, 3.389, 13.117]]}, "run_times": ["melt and quench of 2 cells with the learned potential PET-MAD, 64 runs (174 atoms): 2,227 to 6,177 s each on 4 vCPUs (AMD EPYC, Intel Xeon).", "r²SCAN relaxation, 127 runs (174 atoms): 573 to 6,241 s each on 16 vCPUs (AMD EPYC, Intel Xeon).", "HSE06 single point, 4 runs (174 atoms): 844 to 1,177 s each on 16 vCPUs (AMD EPYC)."]}